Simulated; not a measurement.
{"formula": "IrGaB", "space_group": "Cmcm", "property": "relaxed structure and formation energy", "method": {"name": "r²SCAN", "program": "our DFT code", "known_error": "On alloys and other crystals with few anions or none in our tests, it missed measured formation enthalpies by 0.05 eV per atom and volumes by 1.5% on average. Its competing phases and elements may have used any of our builds. Put on one zero, their energies agreed within 0.13 meV per atom in nine of ten, but about one magnetic run in fifty ended in another state."}, "notes": ["A learned potential took the relaxation's first steps, and DFT finished it. No distortion of lower symmetry was looked for, except any that an order of spins or orbitals brings, so the crystal may be unstable against one.", "The values with spin–orbit coupling rest on a further run, with no atom moved. All the others leave it out. In our tests on six compounds, our DFT code and VASP differed by 0.01 eV per atom on average in the coupling's effect on the formation energy.", "The hull is built from a list of measured and predicted phases of these elements, in the same method. Most of those were relaxed by a learned potential and then loosely by DFT, which in a few left the potential's cell as it was.", "In our tests the cohesive energies of 22 transition metals missed by 0.4 eV per atom on average, and a compound carries its elements' errors in proportion.", "The states at the Fermi level are averaged over about 0.1 eV.", "Our list of phases has no other structure of this formula, so none was compared."], "structure": {"cell": {"a": 2.864, "b": 18.3, "c": 2.879}, "sites": [["Ir", "4c", 0, 0.163, 0.25], ["Ga", "4c", 0, 0.4366, 0.25], ["B", "4c", 0, 0.7506, 0.25]], "relaxed_in": "r²SCAN", "before_relaxation": {"source": "a calculated one from the Alexandria database", "space_group": "Cmcm", "cell": {"a": 2.883, "b": 18.515, "c": 2.903}, "sites": [["Ir", "4c", 0, 0.1636, 0.25], ["Ga", "4c", 0, 0.4365, 0.25], ["B", "4c", 0, 0.7506, 0.25]]}}, "values": {"formation_energy_eV_per_atom": -0.275, "energy_above_hull_meV_per_atom": 85, "cohesive_energy_eV_per_atom": 5.66, "band_gap_eV": 0.0, "states_at_fermi_level_per_eV_per_atom": 0.28, "unenhanced_sommerfeld_coefficient_mJ_per_K2_per_mol_of_atoms": 0.67, "density_g_per_cm3": 12.01, "volume_Å3_per_atom": 12.57, "magnetic_order": "none", "formation_energy_with_spin_orbit_eV_per_atom": -0.264, "band_gap_with_spin_orbit_eV": 0.0, "states_at_fermi_level_with_spin_orbit_per_eV_per_atom": 0.29, "dimensions_of_bonding": 3, "is_polar": false, "nearest_neighbours_Å": {"B–B": 2.03, "Ir–B": 2.14, "Ir–Ga": 2.73}, "neighbours": {"Ir": "4 B (2 at 2.14 and 2 at 2.15 Å), 4 Ga at 2.73 Å and 4 Ir (2 at 2.86 and 2 at 2.88 Å)", "Ga": "4 Ir at 2.73 Å and 6 Ga (2 at 2.73, 2 at 2.86 and 2 at 2.88 Å)", "B": "4 B at 2.03 Å and 4 Ir (2 at 2.14 and 2 at 2.15 Å)"}, "lowest_mixture_of_other_formulas": [{"formula": "Ir4Ga8B", "space_group": "I4_1/acd", "share_of_atoms": 0.542, "formation_energy_eV_per_atom": -0.5, "structure_is_from": "the Materials Project"}, {"formula": "Ir4B5", "space_group": "P2_1/m", "share_of_atoms": 0.375, "formation_energy_eV_per_atom": -0.238, "structure_is_from": "our own calculations"}, {"formula": "B", "share_of_atoms": 0.083}], "energy_above_that_mixture_meV_per_atom": 85}, "notes_on_the_results": {"notes": ["The formation energy is relative to fcc Ir, α-Ga and α-rhombohedral B.", "No lower state came from starting with parallel spins.", "Its electrons could fill whole bands, but these overlap the next by at least 1.34 eV."]}, "run_times": {"relaxation_and_ground_state": ["The learned potential PET-MAD, first guess at the structure, which DFT may not use (6 atoms): 17 s on 4 vCPUs (AMD EPYC).", "Our DFT code, r²SCAN single point, 5 runs (6 atoms): from 6 s (432 k-points, light settings) to 13 s (1,440 k-points) on 4 vCPUs (AMD EPYC), summing to 46 s.", "Our DFT code, r²SCAN relaxation (6 atoms, 484 k-points, 6 steps): 15 s on 4 vCPUs (AMD EPYC).", "Our DFT code, r²SCAN relaxation (6 atoms, 1,440 k-points, 4 steps): 10 s on 16 vCPUs (AMD EPYC).", "Our DFT code, r²SCAN single point with band energies (6 atoms, 630 k-points, bands at 511 k-points): 7 s on 16 vCPUs (AMD EPYC).", "Our DFT code, r²SCAN single point with density of states (6 atoms, 240 k-points, 1,920-point k-mesh for the density of states): 16 s on 4 vCPUs (AMD EPYC).", "Our DFT code, r²SCAN+SOC single point with density of states (6 atoms, 240 k-points, 1,920-point k-mesh for the density of states): 17 s on 16 vCPUs (AMD EPYC).", "Together these used 15 vCPU-minutes."]}}